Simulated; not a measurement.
{"formula": "La6MgCo2", "space_group": "C2/m", "property": "optical response and colour of a metal", "method": {"name": "r²SCAN", "program": "dft", "known_error": "In our tests on 21 metals, its reflectance near 633 nm missed the measured one by 4 percentage points in the median, but by 19 to 28 in copper, TiN and AuAl₂, and in an earlier test by 38 in VN."}, "notes": ["The spectrum is that of independent particles, without local fields or spin–orbit coupling. The free electrons' damping isn't calculated, but taken as 0.1 eV. The transitions between bands are smeared by 0.1 eV, and their lifetimes, which would smooth peaks and dips, are left out.", "A reflectance is a flat surface's at normal incidence, and the colour is that of its mirror reflection in daylight. They and ε are means over polarisations. The film is free-standing and has that mean ε, and the sunlight is AM1.5G. The sphere is far smaller than the wavelength, and a value for a range is a mean over photon energy.", "r²SCAN misplaces the f levels of La, so the transitions from or to them are unreliable.", "The lowest plasmon is taken as the first energy at which ε₁ rises through zero with an ε₂ under 2, or under 5 if that zero is sharp. The strongest peak of energy loss can lie far higher. Over 8 eV ε₁ often grazes zero, so the plasmon can be many eV wide, and another zero could have counted. Its energy hasn't been tested against measurement.", "The remaining notes are on the crystal's structure and ground state.", "r²SCAN puts the magnetic metals Cr, Fe and Co too low in energy beside many of their compounds, so one that has been made can seem unstable, most of all where that element is among its competing phases."], "values": {"unscreened_plasma_energy_of_free_electrons_eV": 2.5, "least_unscreened_plasma_energy_over_polarisations_eV": 2.11, "polarisation_of_plasmon_and_onset": "in the direction in which the crystal conducts best", "lowest_plasmon_eV": 10.78, "interband_onset_eV": null, "reflectance_percent": {"450 nm": 58, "550 nm": 61, "633 nm": 60, "650 nm": 59}, "permittivity_at_633_nm": {"ε1": -3.6, "ε2": 24}, "interband_ε2": {"0.5 eV": 92, "0.75 eV": 58, "1 eV": 44, "1.25 eV": 33, "1.5 eV": 26, "2 eV": 24, "3 eV": 12, "5 eV": 5.0}, "plasmonic_quality_−ε1/ε2_at_633_nm": 0.15, "colour_CIELAB": {"L*": 82, "a*": -1, "b*": 2, "C*": 3}, "sunlight_absorbed_by_an_opaque_piece_percent": 38, "daylight_through_a_10_nm_film_percent": 21, "width_of_hyperbolic_range_eV": 0.0, "absorption_of_a_small_sphere_in_water_um2_per_um3": {"400 to 700 nm": 16, "700 to 1350 nm": 4.5}, "mean_interband_ε2_from_800_to_2500_nm": 47}, "structure": {"cell": {"a": 11.326, "b": 5.029, "c": 9.237, "beta": 96.71}, "sites": [["La", "4i", 0.0919, 0, 0.37], ["La", "4i", 0.2947, 0, 0.8694], ["La", "4i", 0.3923, 0, 0.3283], ["Mg", "2a", 0, 0, 0], ["Co", "4i", 0.2556, 0, 0.618]], "relaxed_in": "r²SCAN", "starting_structure": "a calculated one from the Alexandria database"}, "ground_state": {"method": "r²SCAN", "program": "dft", "energy_above_hull_meV_per_atom": 66, "magnetic_order": "none"}, "notes_on_the_results": {"notes": ["The free electrons' plasma energy is 2.50 eV (2.7 at 22° from c, 2.6 along b and 2.1 at 16° from a). The plasmon is given for light polarised in the direction in which the crystal conducts best. That polarisation's ε₁ first rises through zero at 0.25 eV, but with an ε₂ of 235 that is too damped to count as a plasmon. The lowest zero that is sharp, or has little loss, is the plasmon at 10.78 eV.", "For light polarised in the direction in which the crystal conducts best, the ε₂ of the transitions between bands is already over 1 at 0.3 eV, the lowest energy that is looked at, so no onset is given. A clear window, in which it stays under 1 just above the plasmon, is looked for only where the plasmon lies under 5 eV.", "At 633 nm, by axis, ε is −10 + 24i perpendicular to the ab plane, −3.0 + 25i along a and 2.2 + 24i along b. Depending on the polarisation, the reflectance runs from 55 to 65%, a contrast of 9 points by the unrounded values.", "The absorption of a small sphere of it in water has no strong, clear peak between 0.5 and 5 eV, but rises to 103 μm² per μm³ by 5 eV. The sphere's plasmon needs ε₁ near −3.5 and a small ε₂.", "From 0.3 eV, the lowest energy that is looked at, to 2.11 eV, ε₁ is negative for one polarisation and positive for another. But to count as hyperbolic it has to be larger in size than ε₂ in both, and no such range is 0.05 eV wide. Within that stretch it comes nearest at 0.73 eV, where ε is −35 + 94i at 27° from c and 9.4 + 48i at 20° from a.", "The remaining notes are on the crystal's structure and ground state.", "Another structure of this formula, one from Alexandria in space group Immm, lies 34 meV per atom below the crystal."]}, "run_times": {"this_property": ["r²SCAN single point with independent-particle optics (9 atoms, 240 k-points, 210 bands, k·p interpolation between the k-points): 8.1 min on 4 vCPUs (Intel Xeon)."]}}